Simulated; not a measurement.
{"property": "how strain changes a hop's barrier", "host": "anatase TiO2", "formula": "TiO2", "defect": "an interstitial Ar", "symbol": "Ar_i", "method": "Plane-wave PAW DFT, in a supercell of 162 sites with one k-point away from Γ, Gaussian smearing of 0.01 eV and no symmetry, at 0 K and without vibrations, dispersion or spin–orbit coupling. The starts are the lowest form and the highest saddle of the lowest path for long-range travel that a search with elastic bands had found in r²SCAN, without strain and with an older build. r²SCAN relaxed the atoms to 0.005 eV/Å without strain, and to 0.01 at each strain of the series. The saddle, to twice those forces, came from a minimum-mode search that tested its curvature and order once but not its ends, and was mostly followed by relaxations across that mode and our own Newton steps along it. HSE06 and PBEsol each moved the atoms again, without strain. Each method has its own lattice and elastic constants, and its cutoff's middle is 570 eV in r²SCAN, 510 eV in HSE06 and 510 eV in PBEsol. Each relaxed cell was searched for lower electronic states. A strained one starts from the unstrained structure and magnetic order, so another form may come lower under strain. Dipoles come from the stress less the perfect supercell's, averaged over the defect's own symmetry.", "known_error": "This kind missed its check against measurements. The main methods missed five measured migration volumes, all small, by 93% of their mean size on average. Only one was in a host with a gap, germanium, where r²SCAN has the right sign but over twice the size. No saddle's anisotropy was checked. A migration volume can depend on the supercell's size, mostly in oxides and Ge. In r²SCAN a larger supercell changed 13 of 77 migration volumes by over 10% and 0.5 Å³, with a median of 19% among those. Ten of them were among the 32 in oxides, and two among the five in Ge.", "definitions": "Strain and stress are positive in tension. The conventional cell's a lies along x and its b in the plane of x and y, and tensors are listed as xx, yy, zz, yz, xz and xy. The elastic dipole is minus the formation energy's slope in the strain, with the atoms' chemical potentials fixed. The relaxation volume is that energy's slope in the pressure, where 1 Å³ is 6.24 meV/GPa. It's the crystal's change of volume at a fixed number of sites. An atom's listed neighbours are only its nearest, and may leave out bonds that are over about a tenth longer. The barrier is the saddle's energy over the lowest form's, which needn't lie beside it, and leaves out the defect's formation. The migration dipole is the saddle's less the mean over the lowest form's orientations, and a positive migration volume means that pressure raises the barrier. Under biaxial strain the crystal is a film on the named plane with a free face, and under uniaxial stress a bar along the named direction with free sides, both by linear elasticity. Slopes are for the printed orientation under each equivalent plane or direction. The series takes at each sign the one that lowers the energy most, as if the defect could turn, and does so for the form and the saddle separately, so it gives the easiest copy of this hop, which needn't be enough for long-range travel. The barrier's slopes hold only while a strain splits the lowest form's orientations by less than kT.", "notes": ["This host's static permittivity grows quickly under tension, and its inverse is extrapolated linearly, so charged states' values there are less sure.", "Another form lay within 0.15 eV of the lowest, and could fall below it under strain.", "This charge needn't be the stable one at a given Fermi level.", "At a volume change of +1.5% in r²SCAN, the lowest form may have changed its form, as an atom moved 0.31 Å.", "At a biaxial strain of -2% in r²SCAN, the lowest form may have changed its form, as an atom moved 0.93 Å and its energy is 110 meV lower than the stresses account for.", "At a biaxial strain of +2% in r²SCAN, the saddle may have changed its form, as an atom moved 0.52 Å and its energy is 21 meV lower than the stresses account for.", "The series has no value for the saddle at a biaxial strain of -2%, since the search left this saddle."], "host_crystal": {"space_group": "I4_1/amd", "a_b_c_Å": {"r²SCAN": [3.777, 3.777, 9.581], "HSE06": [3.759, 3.759, 9.586], "PBEsol": [3.77, 3.77, 9.553]}, "volume_per_atom_Å3": {"r²SCAN": 11.39, "HSE06": 11.29, "PBEsol": 11.31}, "bulk_modulus_GPa": {"r²SCAN": 189, "HSE06": 201, "PBEsol": 181}, "elastic_constants_in_r²SCAN_GPa": {"C11": 363, "C12": 159, "C13": 152, "C33": 209, "C44": 51, "C66": 65}, "band_gap_eV": {"r²SCAN": 2.52, "HSE06": 3.71, "PBEsol": 2.1}, "gap_under_pressure_meV_per_GPa": {"r²SCAN": -3.4, "HSE06": -1.3, "PBEsol": -7.5}}, "lowest_form": {"charge": 0, "net_spin_μB": 0, "structure_in_r²SCAN": {"point_group_within_0.1_Å": "m", "in_words": "One Ar lies between the sites, with 4 O at 2.40 to 2.51 Å, 2 Ti at 2.59 to 2.62 Å and 1 O at 2.75 Å. One O has 1 Ti at 1.89 Å and 2 Ti at 2.04 to 2.19 Å, and lies 0.77 Å from a site of O, which in the perfect crystal has 3 neighbours at a mean 1.95 Å. The host's other largest moves are O by 0.52 Å and O by 0.47 Å.", "nearest_atoms_Å": ["O 0.04 1.15 -0.35", "Ar -0.04 -1.15 0.35", "Ti 0.00 0.53 -2.13", "Ti 1.92 0.59 0.22", "Ti -1.98 0.56 0.23", "O 2.33 -1.59 0.72", "O -2.40 -1.59 0.74", "O 0.00 -3.60 -0.19", "O -0.01 -1.49 3.07"]}, "Bader_charges_and_volumes_in_r²SCAN": "Ar -0.05 e and 16.2 Å³; O -1.16 e and 12.1 Å³; the perfect host's O -1.19 e and 13.6 Å³; the perfect host's Ti +2.37 e and 6.9 Å³", "elastic_dipole_eV": {"r²SCAN": [12.8, 15.1, 12.2, -1.2, 0.0, 0.0], "HSE06": [14.4, 16.5, 12.5, -1.3, 0.0, 0.0], "PBEsol": [10.7, 13.1, 10.7, -1.1, 0.0, 0.0]}, "relaxation_volume_Å3": {"r²SCAN": 10.8, "HSE06": 10.9, "PBEsol": 9.8}}, "saddle": {"charge": 0, "net_spin_μB": 0, "structure_in_r²SCAN": {"point_group_within_0.1_Å": "1", "in_words": "One Ar lies between the sites, with 6 O at 2.38 to 2.61 Å, 2 Ti at 2.44 to 2.47 Å and 1 Ti at 2.90 Å. One O lies between the sites, with 1 Ti at 1.76 Å and 1 Ti at 1.91 Å. A site of O, which in the perfect crystal has 3 neighbours at a mean 1.95 Å, is empty, with 2 Ti at 2.02 to 2.08 Å and 1 Ti at 2.35 Å from its middle. The host's other largest moves are Ti by 0.42 Å, O by 0.40 Å and O by 0.37 Å.", "nearest_atoms_Å": ["O -0.73 -0.36 0.81", "Ar 0.58 0.21 -1.09", "Ti 0.05 0.16 2.30", "Ti 0.07 -1.92 0.05", "O 0.50 -1.89 1.99", "Ti 0.14 2.45 -0.22", "O 0.17 2.39 -2.26", "O 2.15 0.15 -3.04", "O 0.16 -2.00 -2.24", "O 2.06 2.29 -0.61", "O 1.99 -1.91 -0.53", "Ti 2.10 2.15 -2.63"]}, "Bader_charges_and_volumes_in_r²SCAN": "Ar -0.02 e and 16.2 Å³; O -1.03 e and 11.9 Å³", "elastic_dipole_eV": {"r²SCAN": [7.5, 30.5, 21.5, -2.3, 0.9, 0.0], "HSE06": [8.7, 32.5, 22.3, -2.3, 0.7, 0.2], "PBEsol": [6.7, 27.8, 19.1, -2.2, 1.1, -0.1]}, "relaxation_volume_Å3": {"r²SCAN": 17.4, "HSE06": 17.3, "PBEsol": 16.4}}, "hop": {"largest_moves_between_its_ends": "Ar by (-1.9, -0.7, -2.6) Å, O by (0.0, -0.8, 0.2) Å and O by (0.0, -0.8, 0.2) Å", "barrier_eV": {"r²SCAN": 0.6, "HSE06": 0.56, "PBEsol": 0.57}, "migration_dipole_eV": {"r²SCAN": [-6.5, 16.5, 9.3, -2.3, 0.9, 0.0], "HSE06": [-6.7, 17.0, 9.9, -2.3, 0.7, 0.2], "PBEsol": [-5.2, 15.9, 8.4, -2.2, 1.1, -0.1]}, "migration_volume_Å3": {"r²SCAN": 6.6, "HSE06": 6.4, "PBEsol": 6.6}, "slopes_of_the_barrier": {"meV_per_%_of_biaxial_strain": {"(0 0 1)": {"r²SCAN": 35, "HSE06": 35, "PBEsol": 22}}, "meV_per_%_of_strain_under_uniaxial_stress": {"[1 0 0]": {"r²SCAN": 150, "HSE06": 157, "PBEsol": 133}, "[0 1 0]": {"r²SCAN": -122, "HSE06": -130, "PBEsol": -115}}}, "classical_rates_with_an_assumed_prefactor_of_1e13_per_s": {"at_400_°C": {"log10_of_hops_per_s": {"r²SCAN": 8.5, "HSE06": 8.8, "PBEsol": 8.7}, "factor_at_1_GPa_of_pressure": {"r²SCAN": 0.49, "HSE06": 0.5, "PBEsol": 0.49}, "range_of_the_methods_in_decades": 0.3}}}, "agreement_of_the_methods": "Each of the defect's volumes and slopes has 3 methods. Of the 6 that aren't close to zero, they agree on every sign, and their range is a median 11% of the largest size.", "series_in_r²SCAN": {"hydrostatic_pressure": {"volume_change_%": [-1.5, 0.0, 1.5], "pressure_GPa": [2.9, 0.0, -2.78], "lowest_form": {"change_in_formation_energy_meV": [189, 0, -211], "mean_distance_from_Ar_to_its_4_nearest_O_Å": [2.44, 2.447, 2.48]}, "saddle": {"change_in_formation_energy_meV": [307, 0, -312], "mean_distance_from_Ar_to_its_6_nearest_O_Å": [2.513, 2.521, 2.531]}, "barrier_eV": [0.722, 0.603, 0.502]}, "biaxial_strain_on_(0 0 1)": {"strain_%": [-2.0, -1.0, 0.0, 1.0, 2.0], "stress_GPa": [-5.89, -2.97, 0.0, 3.04, 6.17], "volume_change_per_unit_strain": 0.54, "lowest_form": {"change_in_formation_energy_meV": [-85, 83, 0, -127, -292], "mean_distance_from_Ar_to_its_4_nearest_O_Å": [2.495, 2.444, 2.447, 2.47, 2.482]}, "saddle": {"change_in_formation_energy_meV": [null, 46, 0, -86, -275], "mean_distance_from_Ar_to_its_6_nearest_O_Å": [null, 2.523, 2.521, 2.525, 2.581]}, "barrier_eV": [null, 0.566, 0.603, 0.645, 0.621]}, "uniaxial_stress_along_[1 0 0]_unless_another_is_named": {"strain_%": [-1.0, 0.0, 1.0], "stress_GPa": [-2.46, 0.0, 2.42], "volume_change_per_unit_strain": 0.22, "lowest_form": {"direction": ["[1 0 0]", null, "[0 1 0]"], "change_in_formation_energy_meV": [10, 0, -88], "mean_distance_from_Ar_to_its_4_nearest_O_Å": [2.451, 2.447, 2.457]}, "saddle": {"direction": ["[1 0 0]", null, "[0 1 0]"], "change_in_formation_energy_meV": [-114, 0, -168], "mean_distance_from_Ar_to_its_6_nearest_O_Å": [2.528, 2.521, 2.53]}, "barrier_eV": [0.48, 0.603, 0.523]}}, "run_times": ["r²SCAN relaxation and search for lower states of the perfect supercell, in the DFT code (162 atoms): 199 s on 8 vCPUs (AMD EPYC).", "r²SCAN relaxation and search for lower states, in the DFT code, 2 runs (163 atoms): 521 to 581 s each on 8 vCPUs (AMD EPYC 9755).", "r²SCAN relaxations and searches for lower states under strain of the perfect supercell, in the DFT code, 4 runs (162 atoms): 384 to 749 s each on 8 vCPUs (AMD EPYC).", "r²SCAN relaxations and searches for lower states under strain, in the DFT code (163 atoms): 4,046 s on 8 vCPUs (Intel Xeon).", "r²SCAN saddle search and search for lower states, in the DFT code (163 atoms): 1,540 s on 8 vCPUs (AMD EPYC 9755).", "r²SCAN saddle searches and searches for lower states under strain, in the DFT code (163 atoms): 6,446 s on 8 vCPUs (AMD EPYC 9755).", "HSE06 relaxation and search for lower states of the perfect supercell, in the DFT code (162 atoms): 39 s on one H200.", "HSE06 relaxation and search for lower states, in the DFT code (163 atoms): 39 s on one H100.", "HSE06 saddle search and search for lower states, in the DFT code (163 atoms): 48 s on one H100.", "PBEsol relaxation and search for lower states of the perfect supercell, in the DFT code (162 atoms): 100 s on 8 vCPUs (AMD EPYC).", "PBEsol relaxation and search for lower states, in the DFT code (163 atoms): 168 s on 8 vCPUs (AMD EPYC 9755).", "PBEsol saddle search and search for lower states, in the DFT code (163 atoms): 154 s on 8 vCPUs (AMD EPYC 9755)."]}